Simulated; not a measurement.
{"formula": "CaCrCoP2", "space_group": "I-4m2", "property": "electric field gradients and quadrupole couplings", "method": {"name": "r²SCAN", "program": "dft", "known_error": "In our tests on 74 crystals, none a known magnet or with a U, 83 quadrupole couplings lay typically 10% from the measured ones, but small ones can be far off, and in four salts with nearly degenerate d orbitals Fe's Mössbauer splittings were mostly 1.6 to 3 times too large."}, "notes": ["The gradients are for atoms at rest. Vzz is the tensor's principal value of largest size. A coupling is the size of eQVzz/h, for the isotope's tabulated quadrupole moment Q (Stone, IAEA, INDC(NDS)-0833, 2021).", "The gradients are those of the magnetic state, whose order, uneven filling of the orbitals or slight distortion can give a site a gradient or an asymmetry that the structure's symmetry forbids. Where it makes a site's atoms differ, the largest is given. An NQR line leaves out the hyperfine field of that order, which would split it.", "The remaining notes are on the crystal's structure and ground state.", "r²SCAN puts the magnetic metals Cr, Fe and Co too low in energy beside many of their compounds, so one that has been made can seem unstable, most of all where that element is among its competing phases.", "r²SCAN can give a metal moments that are too large, or that the real one lacks, and can choose the wrong order."], "caution": "Some of these results are doubtful; see the notes after them.", "structure": {"cell": {"a": 3.849, "c": 10.734}, "sites": [["Ca", "2a", 0, 0, 0], ["Cr", "2c", 0, 0.5, 0.25], ["Co", "2d", 0, 0.5, 0.75], ["P", "4e", 0, 0, 0.3614]], "relaxed_in": "r²SCAN", "starting_structure": "a calculated one from the Alexandria database"}, "values": {"sites": {"Ca": {"Vzz_1e21_V_per_m2": -1.11, "asymmetry": 0.0, "isotope": "43Ca", "quadrupole_coupling_size_MHz": 1.09, "highest_NQR_line_MHz": 0.234}, "Cr": {"Vzz_1e21_V_per_m2": 1.87, "asymmetry": 0.0, "isotope": "53Cr", "quadrupole_coupling_size_MHz": 6.79, "highest_NQR_line_MHz": 3.4}, "Co": {"Vzz_1e21_V_per_m2": -0.69, "asymmetry": 0.0, "Vzz_axis": "along c", "isotope": "59Co", "quadrupole_coupling_size_MHz": 7.05, "highest_NQR_line_MHz": 1.51}, "P": {"Vzz_1e21_V_per_m2": -3.81, "asymmetry": 0.58}}}, "ground_state": {"method": "r²SCAN", "program": "dft", "energy_above_hull_meV_per_atom": 39, "magnetic_order": "antiferromagnetic"}, "notes_on_the_results": {"notes": ["By Löwdin's projections, Co's d orbitals hold 7.99 electrons, and dxy + dx²−y² − (dxz + dyz)/2 − dz² is −0.20, with z along the axis of Vzz. These counts move charge from anions to cations, so they compare only between sites with like neighbours, and to about 0.03 electron. A positive imbalance makes Vzz more positive, but uneven p orbitals, which aren't counted, often outweigh it.", "At Ca, Cr and P, a coarser mesh of k-points may change the gradient by up to a quarter, or by 0.04 × 10²¹ V/m² where it is small."]}, "run_times": {"this_property": ["r²SCAN single point with electric field gradients, 2 runs (10 atoms, spin-polarised): 35 s (1,152 k-points) and 51 s (2,420 k-points) on 16 vCPUs (AMD EPYC).", "r²SCAN single point (10 atoms, 600 k-points, spin-polarised): 27 s on 16 vCPUs (AMD EPYC).", "Together these used 30 vCPU-minutes."]}}